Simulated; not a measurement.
{"formula": "Ag5Au7", "space_group": "C2/m", "property": "optical response and colour of a metal", "method": {"name": "r²SCAN", "program": "dft", "known_error": "In our tests on 21 metals, its reflectance near 633 nm missed the measured one by 4 percentage points in the median, but by 19 to 28 in copper, TiN and AuAl₂, and in an earlier test by 38 in VN."}, "notes": ["The spectrum is that of independent particles, without local fields or spin–orbit coupling. The free electrons' damping isn't calculated, but taken as 0.1 eV. The transitions between bands are smeared by 0.1 eV, and their lifetimes, which would smooth peaks and dips, are left out.", "A reflectance is a flat surface's at normal incidence, and the colour is that of its mirror reflection in daylight. They and ε are means over polarisations. The film is free-standing and has that mean ε, and the sunlight is AM1.5G. The sphere is far smaller than the wavelength, and a value for a range is a mean over photon energy.", "r²SCAN puts the filled d bands of Ag and Au too high, so any transitions from them begin too low, in a true metal by some tenths of an eV.", "The lowest plasmon is taken as the first energy at which ε₁ rises through zero with an ε₂ under 2, or under 5 if that zero is sharp."], "values": {"unscreened_plasma_energy_of_free_electrons_eV": 7.56, "least_unscreened_plasma_energy_over_polarisations_eV": 7.43, "polarisation_of_plasmon_and_onset": "none, as they are those of the mean ε", "lowest_plasmon_eV": null, "interband_onset_eV": null, "reflectance_percent": {"450 nm": 39, "550 nm": 87, "633 nm": 93, "650 nm": 93}, "permittivity_at_633_nm": {"ε1": -15, "ε2": 2.4}, "interband_ε2": {"0.5 eV": 108, "0.75 eV": 29, "1 eV": 12, "1.25 eV": 5.9, "1.5 eV": 3.4, "2 eV": 1.5, "3 eV": 6.0, "5 eV": 4.4}, "plasmonic_quality_−ε1/ε2_at_633_nm": 6.2, "colour_CIELAB": {"L*": 93, "a*": -4, "b*": 38, "C*": 38}, "sunlight_absorbed_by_an_opaque_piece_percent": 17, "daylight_through_a_10_nm_film_percent": 64, "width_of_hyperbolic_range_eV": 0.0, "absorption_of_a_small_sphere_in_water_um2_per_um3": {"400 to 700 nm": 38, "700 to 1350 nm": 0.86}, "mean_interband_ε2_from_800_to_2500_nm": 22}, "structure": {"cell": {"a": 5.039, "b": 8.734, "c": 9.633, "beta": 99.74}, "sites": [["Ag", "2a", 0, 0, 0], ["Ag", "4h", 0, 0.1662, 0.5], ["Ag", "4i", 0.2491, 0, 0.7506], ["Au", "2d", 0, 0.5, 0.5], ["Au", "4g", 0, 0.3328, 0], ["Au", "8j", 0.248, 0.3336, 0.7484]], "relaxed_in": "r²SCAN", "starting_structure": "a calculated one from the Alexandria database"}, "ground_state": {"method": "r²SCAN", "program": "dft", "energy_above_hull_meV_per_atom": 6, "magnetic_order": "none"}, "notes_on_the_results": {"notes": ["The free electrons' plasma energy is 7.56 eV (7.7 along b, 7.6 at 48° from a and 7.4 at 39° from c). The mean ε₁ first rises through zero at 5.87 eV, but with an ε₂ of 3.4 that is too damped to count as a plasmon. With such a loss a zero counts only if its width is under a fifth of its energy, and this one's width is 4.70 eV. The mean ε has no plasmon up to 23 eV.", "Up to 8 eV, the mean ε₂ of the transitions between bands has a local peak of 6.9 at 3.8 eV. It is already over 1 at 0.3 eV, the lowest energy that is looked at, so no onset is given.", "Between 0.5 and 5 eV, a small sphere of it in water absorbs with its most prominent peak at 2.46 eV, where its cross-section for each volume is 95 μm² per μm³ and ε is −4.0 + 2.6i. The sphere's plasmon needs ε₁ near −3.5 and a small ε₂.", "The remaining notes are on the crystal's structure and ground state.", "The crystal's relaxation began in space group P-1 with 12 atoms in the primitive cell, and ended within 0.03 Å of the higher symmetry of space group C2/m."]}, "run_times": {"this_property": ["r²SCAN single point with independent-particle optics (12 atoms, 360 k-points, 180-point k-mesh for the optics, 179 bands, k·p interpolation between the k-points): 2.1 min on 16 vCPUs (Intel Xeon)."]}}